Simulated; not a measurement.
{"guest": "F", "face": "tetragonal MoSi₂(110)", "about": "F in place of Mo, from the face inwards. That bears on whether it gathers at the face of a growing film of MoSi2, or is buried in it. The face was cut from the crystal with a = 3.22, c = 7.87 Å, with Mo and Si outermost.", "method": "Plane-wave PAW DFT in VASP 6.6.1, with its usual datasets at 450 eV. rev-vdW-DF2 made the structures, from the proposals of the learned potential PET-MAD. RPBE, BEEF-vdW and r²SCAN+rVV10 are single points on those, with all lengths scaled to each one's own lattice. The face is an ideal one, in a small cell with no other defect, and energies are electronic unless they say otherwise. The slab is Mo18Si36, 11.4 Å thick with its lowest 18 atoms held, in a cell of 0.54 nm² by 24.9 Å. Its k-mesh is 3×3 for structures and 5×5 for energies, which are extrapolated from a Gaussian smearing of 0.2 eV, and have a dipole correction. The slab's runs have no spin, and each state was tested for a magnet from one start in rev-vdW-DF2. Against rev-vdW-DF2's, lengths are +0.5% in RPBE, +0.0% in BEEF-vdW, -0.5% in r²SCAN+rVV10. The guest is counted from HF less ½ H2, in the gas, and the atom that it replaces from solid Mo, which needn't be in equilibrium with this compound.", "search": "One Mo atom was replaced in each of 3 of its planes. At each site, PET-MAD relaxed 32 starts up to 1.5 Å off the site, and DFT the lowest one or two that stayed within 2.4 Å of it and left the other atoms on theirs. Any structure in which whole planes of the film had slid was set aside, even if lower, since these values are for the unfaulted film. The guest may be lower between the atoms, on top of the face, or where a neighbour has filled the site, none of which is sought here, and nor is any barrier.", "known_errors": ["Our check against measurements, mostly quoted ones, had only lone atoms in pure metals, with no halogen and only two on a lattice site. It added the interstitials' zero-point energies. For the deepest H's energy against the enthalpy of solution in the bulk, in 14 cases (H), rev-vdW-DF2 was off by a mean 0.11 eV (24% of their mean size), and by 21% in the changes between them, which met our mark. The first figure is 42% in RPBE, 52% in BEEF-vdW and 23% in r²SCAN+rVV10. For the face's state against the deepest, beside the enthalpy of segregation, in 15 cases (C, S, Si and H), rev-vdW-DF2 was off by a mean 0.29 eV (23% of their mean size), and by 56% in the changes between them, which missed our mark. The first figure is 25% in RPBE, 25% in BEEF-vdW and 30% in r²SCAN+rVV10. Those on a lattice site were off by 0.70 eV (50%) and 0.75 eV (79%), against measurements that we had marked beforehand as weak.", "In random samples, the differences between a case's states and tops moved by a mean 0.01 eV (1% of their mean size) and at most 0.10 eV, in 174 cases, with two more k-points each way in rev-vdW-DF2. Lone atoms' formation energies then moved by a mean 0.01 eV (1% of their mean size) and at most 0.14 eV, in 171 cases. The Bader charges' grid wasn't tested.", "Our DFT code, a second code with its own datasets, differed on the energies between states and tops by a mean 0.02 eV (1% of their mean size) and at most 0.14 eV, in 122 cases, and in r²SCAN+rVV10 by a mean 0.02 eV (1% of their mean size) and at most 0.15 eV, in 122 cases. It didn't repeat the formation energies.", "On lattice sites, a larger slab moved those differences in rev-vdW-DF2 by a mean 0.11 eV (13% of their mean size) and at most 0.53 eV, in 18 cases, and the formation energies by a mean 0.09 eV (5% of their mean size) and at most 0.59 eV, in 20 cases.", "Between the atoms, a larger slab moved those differences in rev-vdW-DF2 by a mean 0.08 eV (4% of their mean size) and at most 0.37 eV, in 9 cases, and the formation energies by a mean 0.05 eV (4% of their mean size) and at most 0.20 eV, in 9 cases.", "With three times the starts, on the same potential, 1 of 119 states and 1 of 15 tops were new or over 0.05 eV lower."], "sites": [{"site_under_the_outermost_atoms_Å": 0.1, "outcome": "No minimum was found with the guest on that site. DFT's starts ended 3 with the guest over 2.4 Å from the site."}, {"site_under_the_outermost_atoms_Å": 2.3, "the_guest_lies": "beside or over the vacancy, rather than in it", "formation_energy_eV": {"rev-vdW-DF2": 3.9, "RPBE": 4.41, "BEEF-vdW": 4.33, "r²SCAN+rVV10": 4.29, "range": "0.51 eV, 12% of their mean size", "signs": "agree"}, "energy_over_that_at_4.6_Å_eV": {"rev-vdW-DF2": -0.38, "RPBE": -0.37, "BEEF-vdW": -0.39, "r²SCAN+rVV10": -0.38, "range": "0.02 eV, 5% of their mean size", "signs": "agree"}, "in_rev-vdW-DF2": {"move_off_the_site_Å": 1.17, "height_over_the_clean_face's_outermost_atoms_Å": -2.27, "nearest_neighbours_Å": {"Si": [1.71]}, "bader_charge_e": -0.93, "largest_move_of_a_film_atom_Å": 0.49, "it_and_its_neighbours_Å": "F 0.00 0.00 -2.27; Si -0.85 1.48 -2.20"}}, {"site_under_the_outermost_atoms_Å": 4.6, "the_guest_lies": "beside or over the vacancy, rather than in it", "formation_energy_eV": {"rev-vdW-DF2": 4.28, "RPBE": 4.78, "BEEF-vdW": 4.72, "r²SCAN+rVV10": 4.68, "range": "0.50 eV, 11% of their mean size", "signs": "agree"}, "in_rev-vdW-DF2": {"move_off_the_site_Å": 1.17, "height_over_the_clean_face's_outermost_atoms_Å": -4.56, "nearest_neighbours_Å": {"Si": [1.72]}, "bader_charge_e": -0.94, "largest_move_of_a_film_atom_Å": 0.26, "it_and_its_neighbours_Å": "F 0.00 0.00 -4.56; Si -0.86 1.49 -4.52"}}], "run_times": ["rev-vdW-DF2 single points on a crystal at several volumes in VASP, 2 runs (1 to 3 atoms): 353 to 444 s each on 16 vCPUs (AMD EPYC).", "RPBE single points on a crystal at several volumes in VASP, 2 runs (1 to 3 atoms): 25 to 72 s each on 16 vCPUs (AMD EPYC).", "BEEF-vdW single points on a crystal at several volumes in VASP, 2 runs (1 to 3 atoms): 420 to 454 s each on 16 vCPUs (AMD EPYC).", "r²SCAN+rVV10 single points on a crystal at several volumes in VASP, 2 runs (1 to 3 atoms): 94 to 568 s each on 16 vCPUs (AMD EPYC).", "a search with the learned potential PET-MAD, 4 runs (54 atoms): 28 to 66 s each on 16 vCPUs (AMD EPYC, Intel Xeon).", "rev-vdW-DF2 relaxation of a slab in VASP, with the learned potential PET-MAD choosing the steps, 7 runs (54 atoms): 353 to 1,609 s each on 16 vCPUs (AMD EPYC, Intel Xeon).", "rev-vdW-DF2 single point on a slab in VASP, with Bader's charges by critic2, 6 runs (54 atoms): 357 to 1,012 s each on 16 vCPUs (AMD EPYC, Intel Xeon).", "RPBE, BEEF-vdW and r²SCAN+rVV10 single points on a slab in VASP, 3 runs (54 atoms): 1,723 to 2,159 s each on 16 vCPUs (AMD EPYC, Intel Xeon).", "rev-vdW-DF2 test for spin in VASP, 3 runs (54 atoms): 1,249 to 5,185 s each on 16 vCPUs (AMD EPYC).", "rev-vdW-DF2 relaxation of a molecule, and its single points in four functionals, in VASP, 2 runs (2 atoms): 132 to 278 s each on 16 vCPUs (AMD EPYC, Intel Xeon)."]}